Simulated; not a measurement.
{"formula": "BaZn2Al3", "space_group": "P6/mmm", "property": "electric field gradients and quadrupole couplings", "method": {"name": "r²SCAN", "program": "dft", "known_error": "In our tests on 74 crystals, 83 quadrupole couplings of various elements lay typically 10% from the measured ones, and within 25% four times in five, though small ones can be far off."}, "notes": ["The gradients are for atoms at rest. Vzz is the tensor's principal value of largest size. A coupling is the size of eQVzz/h, for the isotope's tabulated quadrupole moment Q (Stone, IAEA, INDC(NDS)-0833, 2021)."], "caution": "Some of these results are doubtful; see the notes after them.", "structure": {"cell": {"a": 5.829, "c": 4.235}, "sites": [["Ba", "1a", 0, 0, 0], ["Zn", "2c", "1/3", "2/3", 0], ["Al", "3g", 0.5, 0, 0.5]], "relaxed_in": "r²SCAN", "starting_structure": "a calculated one from the Alexandria database"}, "values": {"sites": {"Ba": {"Vzz_1e21_V_per_m2": 3.88, "asymmetry": 0.0, "isotope": "137Ba", "quadrupole_coupling_size_MHz": 22.1, "highest_NQR_line_MHz": 11.1}, "Zn": {"Vzz_1e21_V_per_m2": -4.51, "asymmetry": 0.0, "isotope": "67Zn", "quadrupole_coupling_size_MHz": 13.3, "highest_NQR_line_MHz": 3.99}, "Al": {"Vzz_1e21_V_per_m2": 0.63, "asymmetry": 0.62, "Vzz_axis": "at right angles to c", "isotope": "27Al", "quadrupole_coupling_size_MHz": 2.22, "highest_NQR_line_MHz": 0.624}}}, "ground_state": {"method": "r²SCAN", "program": "dft", "energy_above_hull_meV_per_atom": 43, "magnetic_order": "none"}, "notes_on_the_results": {"notes": ["By Löwdin's projections, Al's p orbital along the axis of Vzz holds 0.75 electrons, and the two across it 0.88 each on average. These counts move charge from anions to cations, so they compare only between sites with like neighbours, and to about 0.03 electron. In our tests an imbalance of under 0.2 electron followed the gradient poorly.", "At Ba and Zn, a coarser mesh of k-points may change the gradient by up to a quarter, or by 0.04 × 10²¹ V/m² where it is small."]}, "run_times": {"this_property": ["r²SCAN single point with electric field gradients, 2 runs (6 atoms): 12 s (1,815 k-points) and 19 s (3,724 k-points) on 4 vCPUs (AMD EPYC).", "r²SCAN single point (6 atoms, 972 k-points): 12 s on 4 vCPUs (AMD EPYC).", "Together these used 2.9 vCPU-minutes."]}}